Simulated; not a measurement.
{"formula": "LiPd2Ge", "space_group": "Fm-3m", "property": "Bader charges", "method": {"name": "r²SCAN, with Bader's analysis of the density", "program": "our DFT code", "known_error": "In our tests on over 100 crystals, our DFT code's and VASP's mean charges of an element differed by 0.01 e in the median, and by about 0.3 e at most, in perchlorates, where our DFT code's match a calculation with all the electrons."}, "notes": ["A Bader charge is not an oxidation state: in a salt it's usually smaller, and in an alloy it also counts how the atoms share the space.", "Our own script averages the atoms' charges, and gives any maximum of the density on a bond between two like atoms of a non-metal or metalloid to those atoms.", "Electrons between the atoms, as in an electride, count as an atom's unless the density has a maximum there."], "structure": {"cell": {"a": 6.025}, "sites": [["Li", "4a", 0, 0, 0], ["Pd", "8c", 0.25, 0.25, 0.25], ["Ge", "4b", 0.5, 0.5, 0.5]], "relaxed_in": "r²SCAN", "starting_structure": "a calculated one from the Materials Project"}, "values": {"mean_charges_e": {"Li": 0.85, "Pd": -0.54, "Ge": 0.22}, "mean_basin_volumes_Å3": {"Li": 3.0, "Pd": 18.5, "Ge": 14.7}}, "ground_state": {"method": "r²SCAN", "program": "our DFT code", "energy_above_hull_meV_per_atom": 0, "magnetic_order": "none"}, "run_times": {"this_property": ["Our DFT code, r²SCAN single point with Bader charges (4 atoms, 16×16×16 k-mesh): 7 s on 4 vCPUs (AMD EPYC)."]}}